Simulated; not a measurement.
{"formula": "GeAt4O12", "space_group": "P-1", "property": "point defect", "of": {"defect": "W on At's site", "site": ["At", "2i", 0.4894, 0.7794, 0.728]}, "method": {"name": "HSE06 supercell at one k-point, with the atoms held where r²SCAN left them after a search in PBEsol, and corrected for its size", "program": "VASP 6.6.1, with our DFT code for the band gap and the permittivities, and pydefect 0.10.1 for the correction", "known_error": "Twenty donors' levels were 0.13 eV from measured ones on average, but the eight deeper than 0.1 eV were 0.3 off and the worst 1.2."}, "notes": ["Where W has a partly filled d or f shell, its levels are less sure, since its structures and spins come from semilocal functionals, and a hybrid too can misplace such a shell.", "Each charge's spin was chosen at a k-point that splits degenerate levels, and in PBEsol unless another came close there, so a higher one may be the true one. Only the nearest neighbours are listed, so longer bonds may be left out.", "Spin–orbit coupling is left out, though it is strong in the 5d shell of W, so any level or spin that involves that shell is less sure.", "The remaining notes are on the crystal's structure and ground state.", "Nearly all the compounds of At from which the hull is built are copies of like elements' compounds, so a missing competing phase is likelier than usual.", "Spin–orbit coupling, left out unless a result names it, is strong in At. In our r²SCAN tests it raised four astatides' formation energies by 0.2 eV per At atom, lowered KAtF₄'s by as much, and narrowed the astatides' gaps by up to 0.9 eV.", "The gap in r²SCAN is typically 20 to 30% too narrow, by our tests.", "With spin–orbit coupling a gap in r²SCAN is usually too narrow, so it needn't be nearer the real one than the gap without."], "caution": "Some of these results are doubtful; see the notes after them.", "structure": {"cell": {"a": 5.065, "b": 6.019, "c": 8.132, "alpha": 88.39, "beta": 87.1, "gamma": 89.83}, "sites": [["Ge", "1a", 0, 0, 0], ["At", "2i", 0.0113, 0.7181, 0.3345], ["At", "2i", 0.4894, 0.7794, 0.728], ["O", "2i", 0.1593, 0.2391, 0.8773], ["O", "2i", 0.1894, 0.0426, 0.1934], ["O", "2i", 0.179, 0.5712, 0.6087], ["O", "2i", 0.2694, 0.1092, 0.5484], ["O", "2i", 0.2723, 0.8001, 0.9319], ["O", "2i", 0.3437, 0.4954, 0.2167]], "relaxed_in": "r²SCAN", "starting_structure": "a guess, made by putting other elements into another crystal's structure, with its cell estimated from like compounds, by learned potentials and a fit to DFT's volumes"}, "values": {"host_band_gap_eV": 3.3, "stable_charges": [1, -1], "transition_levels": [{"charges": "+1/-1", "above_valence_band_eV": 2.1, "below_conduction_band_eV": 1.21}]}, "ground_state": {"method": "r²SCAN", "program": "our DFT code", "energy_above_hull_meV_per_atom": 58, "magnetic_order": "none"}, "notes_on_the_results": {"notes": ["Charges from +1 to −1 were calculated, in a supercell of 68 atoms whose images lie 10.1 Å apart. There, at one mean-value k-point, away from Γ, VASP relaxed 13 defect structures with PBEsol, and then, with r²SCAN, the best at each charge that the defect held. A relaxation stops, often at its first step in the second functional, once it is predicted to gain under 4 meV more in the first or 8 meV in the second, and that gain is counted. One that runs out of steps may have up to 50 meV left. The size correction (after Kumagai and Oba) uses a static permittivity of 14 to 34 by axis. Of two sites it is on the one that is lowest at a charge of +1, by 0.67 eV in PBEsol. Its other charges were started only there, and on another site its levels may differ.", "VASP then ran HSE06 on three of the defect's structures and on the perfect cell, with the atoms held. Those are the states that were stable in r²SCAN or might become so, with any other spin that lay lowest in PBEsol but that neither of the two could hold, and the hybrid hasn't tested any other charge. The valence-band top is the perfect cell's highest level, moved by r²SCAN's step from its k-point to the true top, and the gap of 3.3 eV is HSE06's by our DFT code. These values leave out spin–orbit coupling, which narrows the ground state's gap by 0.44 eV.", "As the Fermi level rises through the gap, the defect's charge goes from +1 to −1. (+1/−1) lies 2.10 eV above the valence-band top and 1.21 eV below the conduction-band bottom. It takes more than one electron at once (negative U), and there the charge 0 lies 0.35 eV higher.", "Counting from the valence-band top, the study from r²SCAN's energies, in the same gap, has (+1/−1) at 2.14 eV.", "At a charge of +1, it has 5 O at 1.74 to 2.15 Å, where At had 4 O at 1.91 to 2.28 Å. At a charge of −1, it has 5 O at 1.75 to 2.13 Å, where At had 4 O at 1.91 to 2.28 Å, and lies 0.3 Å off the site, and one O atom has moved 1.1 Å off its site.", "HSE06 often makes so wide a gap too narrow, by a few tenths of an eV or, in the widest, by over 2 eV, so levels may lie further from one edge or both than is given, and one just inside the true gap may be missed."]}, "run_times": {"this_property": ["Our DFT code, r²SCAN single point (17 atoms, 40 k-points): 19 s on 4 vCPUs (Intel Xeon).", "Our DFT code, HSE06 single point with band energies (17 atoms, 40 k-points, bands at 2 k-points): 2.3 min on 16 vCPUs (Intel Xeon).", "Our DFT code, r²SCAN single point with band energies (17 atoms, 80 k-points, bands at 4 k-points): 17 s on 16 vCPUs (Intel Xeon).", "Our DFT code, r²SCAN DFPT Γ-point phonons, permittivity and Born charges with their ground state (17 atoms, 72 k-points, 384-point k-mesh for the field's response in a reduced basis): 45 min on 16 vCPUs (Intel Xeon).", "pydefect, finite-size charge corrections, 14 runs: 2 to 4 s each on 4 vCPUs, summing to 36 s.", "Its runs, timed or not, include those on the perfect crystal, and the semilocal search for the defect's structures."]}}